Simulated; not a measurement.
{"formula": "Ti2Ni2IrPdAl2", "space_group": "P-4m2", "property": "Bader charges", "method": {"name": "r²SCAN, with Bader's analysis of the density", "program": "our DFT code", "known_error": "In our tests on over 100 crystals, our DFT code's and VASP's mean charges of an element differed by 0.01 e in the median, and by about 0.3 e at most, in perchlorates, where our DFT code's match a calculation with all the electrons."}, "notes": ["Sites are numbered by element in the order of the structure's list, and are given only where an element's atoms differ by 0.05 e or more.", "A Bader charge is not an oxidation state: in a salt it's usually smaller, and in an alloy it also counts how the atoms share the space.", "Our own script averages the atoms' charges, and gives any maximum of the density on a bond between two like atoms of a non-metal or metalloid to those atoms.", "Electrons between the atoms, as in an electride, count as an atom's unless the density has a maximum there.", "The values leave out spin–orbit coupling."], "caution": "The crystal's structure or ground state is in some doubt; see the notes after the results.", "values": {"mean_charges_e": {"Ti": 1.49, "Ni": -0.87, "Ir": -2.77, "Pd": -1.96, "Al": 1.74}, "charges_of_unlike_sites_e": {"Ni1": -0.81, "Ni2": -0.92}, "mean_basin_volumes_Å3": {"Ti": 9.2, "Ni": 15.1, "Ir": 25.5, "Pd": 21.8, "Al": 6.7}}, "structure": {"cell": {"a": 4.237, "c": 6.091}, "sites": [["Ti", "2g", 0, 0.5, 0.245], ["Ni", "1a", 0, 0, 0], ["Ni", "1c", 0.5, 0.5, 0.5], ["Ir", "1b", 0.5, 0.5, 0], ["Pd", "1d", 0, 0, 0.5], ["Al", "2g", 0, 0.5, 0.7485]], "relaxed_in": "r²SCAN", "starting_structure": "a calculated one from the Open Quantum Materials Database"}, "ground_state": {"method": "r²SCAN", "program": "our DFT code", "energy_above_hull_meV_per_atom": 29, "magnetic_order": "antiferromagnetic"}, "notes_on_the_results": {"notes": ["The remaining notes are on the crystal's structure and ground state.", "Only some starts reach its moments, and DFT often gives such a metal moments that the real one lacks, so this one's may not be real."]}, "run_times": {"this_property": ["Our DFT code, r²SCAN single point with Bader charges (16 atoms, 384 k-points, spin-polarised): 1.7 min on 16 vCPUs (AMD EPYC)."]}}